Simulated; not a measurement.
{"film": "amorphous In–Ga–Zn oxide (In:Ga:Zn = 3:1:1)", "defect": "an oxygen vacancy", "method": "Plane-wave PAW DFT in VASP 6.6.1, with the potentials In_d, Ga_d_GW, Zn, O and H, at 450 eV, in a periodic amorphous cell of about 72 metal atoms, made self-consistent at the one k-point (¼, ¼, ¼). Each run begins with a rough one in PBEsol, which in a charged cell gives a BRMIX warning, as it starts from neutral atoms. Every run is a single point at a structure that r²SCAN relaxed in our DFT code, in a cell that a learned potential had quenched. A defect's structure is a minimum from a search about one site. It needn't be the lowest there, nor its charge the stable one. The cell has one defect for about 100 O, and a uniform background cancels any charge. Its O are matched to the perfect film's by the least movement, which also names any vacant site, and a distance from the defect is from the nearest of that site and its H. r²SCAN and LAK are meta-GGAs, and HSE06 is a screened hybrid. A quadrupole coupling, as NMR sees it, is C_Q = eQV_zz/h, where V_zz is the largest principal value in size of the electric field gradient at the nucleus, with the atoms at rest and no spin. η is that tensor's asymmetry, from 0 to 1, and near 1 the sign of C_Q means little. Q is 2.85783 for ²H, −25.58 for ¹⁷O, 772 for ¹¹⁵In, 107 for ⁷¹Ga and 122 for ⁶⁷Zn, in mb (Pyykkö, Mol. Phys. 116, 1328, 2018), the last good to 8%. The cores are frozen, so their polarisation is left out. The atoms described are any H, any hydroxyl's O, the nearest metal to any H on metal and, where electrons are trapped, the nearby metal or pair of metals whose spheres gain most s electrons in r²SCAN. Beside an H, those must also match the metals that hold the electrons in our DFT code. If that leaves no O or no metal, the most changed one is added, which is that within 4 Å whose 1s level the defect moves most, up or down. In, Ga and Zn count as bonded to O within 2.65, 2.35 and 2.5 Å, and to H within 2.45, 2.2 and 2.25, and H to O within 1.3.", "film's_making": "The film is modelled by 8 cubic, periodic and stoichiometric cells of 168 atoms, with no surface and no hydrogen of their own. A learned potential cooled each from a melt, at 10 K/ps from 1,900 to 700 K, at no pressure. r²SCAN relaxed the cells to zero pressure, though a cube keeps a shear stress of about 1 GPa, and aged them: it put a vacancy (neutral, and +2) or a proton at each O, or a hydride beside each metal atom, relaxed, undid that and relaxed again, and kept any form that was over 0.04 eV lower with no O–O or metal–metal bond. A wider search can still find lower ones. A sputtered or ALD film isn't made so, and its structure may differ.", "known_errors": "Against PySCF's r²SCAN with all electrons in 11 small molecules, the gradients at In, Ga and Zn were on average 10 to 12% too small with the usual potentials, and 2 to 4% with semicore ones, which free the next s and p shells. With either they were about 4% too small at O, and 3% too large at H. In four cells of amorphous InGaZnO₄, semicore potentials raised In's by 10%, Ga's by 9% and Zn's by 4%. No value here is corrected for that. In five defects' cells with the usual potentials, a cutoff of 600 eV or four k-points moved an element's in r²SCAN by under 1% on average. No larger cell was tried, and no second code has repeated a film.", "lab_check": "Against seven measured couplings of Zn, Ga and O in crystalline oxides and hydroxides, r²SCAN's median miss was 20%, which misses our bar of 15%, LAK's 20% and HSE06's 18%. r²SCAN's were 20 to 26% too small at three Ga, 43% at the one Zn, and up to 17% too large at three O. With semicore potentials, which we tried afterwards, its median miss was 18%. We found none at In or H, or in a film.", "series": "Quadrupole couplings: oxygen vacancies in amorphous In–Ga–Zn oxide (In:Ga:Zn = 3:1:1)", "cell": {"name": "cell 6, site 84", "atoms_with_no_defect": "In42 Ga14 Zn14 O98", "side_Å": 13.04, "film's_density_g/cm³": 6.27}, "charge": "+2", "metals_about_the_vacant_site_in_the_perfect_film": "In4", "atoms_within_4_Å_of_the_defect_or_described_below,_by_their_numbers_in_this_cell,_xyz_in_Å": "the vacant site: 0.00 0.00 0.00; In 22: -1.77 1.32 -0.31; O 84: -1.26 0.07 -2.04; O 134: -1.79 0.64 1.73; In 16: 1.81 1.54 -1.00; In 15: -0.15 -1.78 -1.97; O 131: 2.17 1.26 0.92; O 165: 1.45 -0.10 -2.31; O 97: -0.04 2.38 -1.33; O 115: 1.24 -2.63 -0.58; In 36: 0.33 -2.73 1.51; O 101: -1.71 -2.28 1.41; O 105: 1.77 -1.58 2.46; In 29: 0.02 1.25 -3.39; O 86: -2.10 -2.62 -1.46; O 98: -1.54 3.21 0.86; O 136: -3.67 0.33 -0.23; In 18: -3.40 -0.74 1.71; Ga 43: -0.21 3.96 -0.27", "nuclei": [{"nucleus": "¹⁷O of atom 115", "is": "the most changed O within 4 Å", "neighbours_(and_how_many_O_each_metal_has)": "Ga at 2.04 Å (5 O), In at 2.14 Å (5 O), Zn at 2.18 Å (4 O), In at 2.29 Å (6 O)", "from_the_defect_Å": 2.96, "in_the_perfect_film": "Ga at 1.89 Å (5 O), Zn at 2.00 Å (4 O), In at 2.09 Å (6 O)", "moved_from_there_Å": 0.21, "in_the_perfect_film_in_r²SCAN": {"C_Q_MHz": 4.81, "η": 0.46}, "C_Q_MHz": {"r²SCAN": -2.85, "LAK": -2.68, "HSE06": -3.03}, "η": {"r²SCAN": 0.77, "LAK": 0.73, "HSE06": 0.81}}, {"nucleus": "¹¹⁵In of atom 15", "is": "the most changed metal within 4 Å", "neighbours": "O at 2.07, 2.14, 2.15, 2.19 and 2.34 Å; nearest metal In at 3.29 Å", "from_the_defect_Å": 2.66, "in_the_perfect_film": "O at 2.09, 2.14, 2.18, 2.19, 2.29 and 2.40 Å; nearest metal In at 3.38 Å", "moved_from_there_Å": 0.24, "in_the_perfect_film_in_r²SCAN": {"C_Q_MHz": -162, "η": 0.82}, "C_Q_MHz": {"r²SCAN": 142, "LAK": 142, "HSE06": 152}, "η": {"r²SCAN": 0.4, "LAK": 0.38, "HSE06": 0.41}}], "other_atoms_within_4_Å": {"columns": "the atom (and its neighbours), its distance from the defect in Å, C_Q in MHz in the perfect film in r²SCAN, the same here in r²SCAN, LAK and HSE06, and η here in r²SCAN", "rows": ["In 22 (6 O) 2.23 130 183 178 192 0.32", "O 84 (In3Zn) 2.40 1.77 3.36 3.27 3.44 0.32", "O 134 (In3, was In3Ga) 2.58 -1.28 5.32 4.97 5.54 0.27", "In 16 (4 O, was 5 O) 2.58 -278 289 284 304 0.40", "O 131 (In3, was In3Ga) 2.68 2.84 4.16 3.77 4.45 0.46", "O 165 (In3Ga) 2.73 -2.47 -2.73 -2.59 -2.85 0.73", "O 97 (In3Ga) 2.73 -3.15 -2.72 -2.52 -2.88 0.34", "In 36 (6 O, was 5 O) 3.14 303 -289 -285 -307 0.49", "O 101 (In2Ga) 3.18 4.58 5.16 4.74 5.47 0.51", "O 105 (In3, was In4) 3.42 3.43 -3.84 -3.62 -4.01 0.62", "In 29 (6 O) 3.61 -205 149 148 156 0.67", "O 86 (In3Ga) 3.66 2.27 2.34 2.21 2.45 0.55", "O 98 (In3Ga) 3.66 -1.78 -2.36 -2.30 -2.36 0.39", "O 136 (In4) 3.69 -1.73 -1.72 -1.62 -1.80 0.87", "In 18 (6 O) 3.88 -183 168 167 176 0.88", "Ga 43 (4 O) 3.98 23.2 -23.2 -23.1 -24.2 0.84"]}, "run_times": ["r²SCAN ground state, with core levels and field gradients, in VASP, 2 runs (167 to 168 atoms): 889 to 1,100 s each on 16 vCPUs (AMD EPYC, Intel Xeon).", "LAK ground state, with core levels and field gradients, in VASP (167 atoms): 765 s on 16 vCPUs (Intel Xeon).", "HSE06 ground state, with core levels and field gradients, in VASP (167 atoms): 4,193 s on 16 vCPUs (AMD EPYC)."]}